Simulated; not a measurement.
{"material": "amorphous SiO₂/largely crystalline HfO₂ with an oxide layer of 50% La and 50% Na, at 10.9×10¹⁴ cations/cm²", "family": "thinner and thicker dipole layers between amorphous silica and largely crystalline hafnia", "design": {"dopant": "Na", "codopant": "La", "share": 50, "cations": 12}, "added_cations_1e14_per_cm2": {"La": 5.44, "Na": 5.44}, "method": "Learned potentials made this structure. NEP89 quenched the two films, and PET-MAD relaxed them, and then, with every mass set to 25 u, melted the middle of the stack at 5000 K, held it at 3200 K for 4.5 ps, cooled it to 1400 K in 9 ps and then to 100 K, and relaxed it. r²SCAN at 500 eV (PAW, Γ point, dipole correction) then relaxed it for up to 12 steps, towards 0.12 eV/Å. Atoms tagged 0 stayed where the potentials put them, and those tagged 2 moved as one body. The undoped stacks' and crystalline oxides' values were calculated beforehand in the DFT code, with the same PAW files. A threshold shift is the vacuum step of a blank, which is the same stack with a layer of HfO₂, less this stack's. The blank's layer has as many cations as this one. What HSE06 adds to the blank is taken from a blank with eight. No cell was tested for whether bonds still join the silica to the hafnia.", "check_against_measurements": "At this dose the method failed its check. With La, Al and Y, mean shifts from the blank were 0.37 V off, where predicting no shift gives 0.29, though the three came out in the measured order. From the stack with no layer, which wasn't the check's zero, they were 0.20 V off. The measured values were interpolated or scaled from other doses, and the other elements and quantities are unchecked at this one. Measured with La alone, in other stacks: −55 mV for each 10¹⁴/cm² (Suarez-Segovia et al., IEEE Electron Device Letters), and −0.35 V from a cap of unknown dose (Sato et al., VLSI Symposium 2008). No measured shift was compared for Na.", "limits": "There is no silicon channel, gate metal or fixed charge, and the layer was put at the interface by hand. The potentials have no explicit long-range electrostatics. PET-MAD's energies favour large dipoles more than r²SCAN's do, so it probably exaggerates differences between layers. The slab's free faces can set its gap. The melt's height is fixed by an assumed volume for each oxide, which the added thickness mostly repeats.", "note": "This is one small glass. Its step scatters from glass to glass by 0.6 to 1.2 V, depending on the layer, so only the mean of many is a prediction. A state's shares are as the DFT code divides it among the atoms, and another division would give other shares.", "zero_of_the_shifts": "The blank only adds HfO₂ to HfO₂, which should shift nothing, yet its vacuum step lies 0.41 ± 0.05 V from that of the stack with no layer, for an unknown cause. So the zero of these shifts is unsure by about that much, and those from the blank were mostly more negative than the measured ones.", "threshold_shift_of_all_cells_V": {"mean": -1.613, "standard_error": 0.081, "cells": 126, "mean_from_the_stack_with_no_layer": -1.198}, "r2SCAN": {"vacuum_step_hafnia_less_silica_eV": -0.007, "slab_gap_eV": 3.584, "highest_filled_state_shares": {"Si": 0.0, "O": 0.93, "Hf": 0.02, "Na": 0.0, "La": 0.05}, "lowest_empty_state_shares": {"Si": 0.29, "O": 0.65, "Hf": 0.0, "Na": 0.05, "La": 0.01}, "threshold_shift_V": -1.846, "largest_force_left_eV_per_angstrom": 0.081, "dopants": {"La": {"effective_coordination_number": 4.67, "oxygen_bond_angstrom": 2.41, "share_of_its_oxygens_on_Si": 0.42, "share_of_its_oxygens_on_Hf": 0.58}, "Na": {"effective_coordination_number": 4.65, "oxygen_bond_angstrom": 2.427, "share_of_its_oxygens_on_Si": 0.54, "share_of_its_oxygens_on_Hf": 0.46}}, "Si_O_Si_bridges": 42, "oxygens_on_one_Si": 12, "O_O_bonds": 0}, "structure_from_the_learned_potentials": {"cell_angstrom": [10.5, 10.5, 30.0], "elements": "Si O O O O O O Si O Si O O Si O Si Si O O O O O O O Si O Si Si Si O Si O O Si O Si O O O Si Si O O O O O O Si Si O O O O O O Si Si O O O O O Si Si O O O O Si O Si O Si Hf O O Hf O O Hf Hf Hf O O Hf O O Hf O O O O O O Hf Hf O O Hf O O O O O O O O Hf O O Hf O O Hf Hf O O Hf O O O O O O Hf O Hf O O O Hf O O O Hf Hf Hf Hf O O O O O Hf Hf Na La La O Na Na La O O O O O O Na O O O Na Na La La O O La", "tags": "111010101010111010011001010101100011111010010110000111001101001101000001211112221112221121212212111211121112221221221211222121111212212121212222111111111111111111111111", "positions_angstrom": [[8.799, 6.134, 13.281], [3.008, 10.202, 10.17], [0.491, 6.781, 11.475], [4.388, 4.452, 6.153], [2.512, 8.597, 12.054], [7.135, 4.186, 6.086], [0.507, 2.068, 13.752], [8.097, 5.47, 6.462], [7.52, 2.656, 12.675], [2.338, 1.19, 5.898], [6.527, 1.187, 9.885], [5.652, 2.505, 7.531], [5.591, 7.698, 9.726], [6.758, 6.539, 10.056], [1.014, 5.86, 12.745], [0.326, 8.301, 8.523], [7.612, 6.045, 14.326], [5.387, 7.601, 8.131], [7.51, 8.94, 7.064], [8.655, 7.452, 12.284], [4.559, 7.943, 13.75], [2.685, 3.723, 7.866], [7.8, 0.941, 7.655], [0.838, 2.685, 12.311], [9.202, 10.196, 5.509], [8.443, 3.46, 11.696], [0.176, 9.542, 5.84], [2.98, 7.984, 13.494], [9.549, 5.746, 5.761], [3.34, 1.11, 10.886], [9.66, 8.171, 9.671], [5.148, 8.707, 5.869], [6.307, 1.23, 8.302], [0.181, 9.492, 7.455], [2.833, 8.629, 10.484], [4.395, 2.935, 15.303], [9.868, 2.588, 11.469], [4.067, 7.559, 10.291], [7.292, 5.184, 9.242], [5.132, 10.328, 6.126], [8.91, 4.895, 12.266], [1.743, 5.409, 5.926], [5.978, 4.854, 8.367], [2.346, 6.434, 13.447], [0.517, 6.892, 7.732], [3.554, 2.071, 9.602], [4.199, 4.143, 16.404], [0.481, 6.482, 6.158], [0.49, 7.967, 5.373], [2.345, 2.781, 5.44], [3.814, 0.568, 5.58], [6.026, 9.14, 10.324], [1.69, 8.294, 9.395], [1.222, 4.305, 12.284], [2.765, 4.144, 6.295], [6.256, 7.944, 6.8], [7.849, 3.992, 10.203], [5.141, 5.438, 16.041], [8.501, 5.274, 8.037], [2.191, 1.768, 11.868], [6.557, 0.323, 5.463], [7.849, 10.387, 6.394], [6.135, 0.115, 11.085], [10.159, 9.545, 11.875], [1.267, 0.123, 5.268], [0.932, 2.598, 9.404], [5.297, 0.058, 7.751], [2.272, 2.344, 8.611], [1.971, 1.234, 7.481], [5.749, 4.013, 6.977], [7.004, 6.656, 6.182], [9.894, 8.078, 11.348], [10.007, 2.237, 24.297], [4.543, 3.708, 20.555], [1.624, 4.041, 21.029], [0.596, 5.912, 20.633], [10.036, 0.346, 20.522], [3.609, 3.986, 24.723], [2.167, 7.485, 23.202], [4.758, 5.734, 24.289], [7.411, 5.618, 16.425], [1.988, 0.509, 21.105], [1.78, 9.15, 18.951], [10.005, 5.736, 24.305], [6.007, 5.735, 22.704], [6.049, 0.484, 24.671], [3.169, 4.2, 19.104], [9.446, 5.529, 19.718], [8.858, 7.488, 24.732], [1.725, 5.772, 18.992], [8.861, 0.493, 24.731], [7.271, 0.55, 21.104], [8.858, 3.985, 24.727], [4.756, 9.232, 24.295], [0.8, 9.302, 20.624], [0.757, 9.23, 22.72], [7.366, 3.646, 16.249], [8.5, 7.279, 19.251], [9.372, 5.634, 16.702], [0.8, 3.988, 24.67], [4.734, 8.576, 19.154], [7.016, 5.85, 18.698], [7.116, 3.958, 21.055], [3.285, 9.233, 22.908], [6.972, 7.393, 20.927], [4.806, 0.522, 20.298], [3.018, 7.549, 19.057], [8.536, 2.238, 22.908], [0.801, 0.487, 24.67], [7.422, 7.487, 23.198], [7.216, 10.357, 12.195], [3.609, 7.485, 24.722], [10.008, 9.236, 24.307], [5.986, 5.547, 20.479], [8.536, 9.239, 22.92], [3.281, 5.735, 22.906], [8.495, 0.8, 19.309], [0.764, 2.236, 22.714], [2.024, 2.506, 18.962], [9.832, 2.481, 19.218], [0.755, 5.74, 22.718], [3.288, 2.234, 22.913], [6.05, 3.992, 24.67], [5.814, 2.183, 20.636], [3.61, 0.483, 24.726], [5.995, 9.393, 20.46], [4.696, 3.51, 17.868], [6.917, 2.027, 18.959], [9.936, 7.783, 20.629], [7.423, 0.488, 23.203], [2.017, 7.505, 21.054], [8.534, 5.738, 22.917], [6.049, 7.481, 24.666], [8.348, 9.303, 16.528], [7.42, 3.988, 23.198], [0.844, 2.11, 20.542], [4.756, 2.235, 24.302], [8.683, 0.642, 17.356], [6.01, 2.241, 22.719], [4.232, 5.969, 19.632], [0.799, 7.487, 24.68], [6.01, 9.231, 22.713], [2.171, 3.984, 23.197], [2.172, 0.484, 23.199], [3.191, 0.439, 18.577], [8.999, 0.402, 13.54], [2.778, 0.889, 14.904], [9.598, 8.171, 17.826], [6.1, 3.989, 14.002], [6.646, 8.297, 13.128], [0.453, 3.121, 17.101], [4.387, 0.087, 16.378], [2.314, 8.845, 14.69], [2.864, 7.42, 17.106], [10.347, 6.117, 13.903], [7.549, 9.358, 19.122], [7.033, 7.747, 16.577], [8.185, 3.926, 18.952], [4.725, 0.767, 11.695], [9.716, 9.029, 15.168], [2.623, 4.381, 16.866], [9.765, 1.143, 9.514], [0.325, 4.779, 9.401], [0.611, 7.346, 16.204], [4.746, 8.262, 16.128], [1.393, 1.388, 16.42], [7.29, 10.42, 15.189], [6.254, 1.681, 16.597]]}, "structure_after_r2SCAN": {"cell_angstrom": [10.5, 10.5, 30.0], "elements": "Si O O O O O O Si O Si O O Si O Si Si O O O O O O O Si O Si Si Si O Si O O Si O Si O O O Si Si O O O O O O Si Si O O O O O O Si Si O O O O O Si Si O O O O Si O Si O Si Hf O O Hf O O Hf Hf Hf O O Hf O O Hf O O O O O O Hf Hf O O Hf O O O O O O O O Hf O O Hf O O Hf Hf O O Hf O O O O O O Hf O Hf O O O Hf O O O Hf Hf Hf Hf O O O O O Hf Hf Na La La O Na Na La O O O O O O Na O O O Na Na La La O O La", "tags": "111010101010111010011001010101100011111010010110000111001101001101000001211112221112221121212212111211121112221221221211222121111212212121212222111111111111111111111111", "positions_angstrom": [[8.84, 6.202, 13.161], [3.022, 10.247, 10.089], [0.528, 6.883, 11.396], [4.388, 4.452, 6.153], [2.5, 8.704, 11.99], [7.135, 4.186, 6.086], [0.532, 2.268, 13.735], [8.097, 5.47, 6.462], [7.553, 2.706, 12.647], [2.338, 1.19, 5.898], [6.494, 1.214, 9.882], [5.652, 2.505, 7.531], [5.591, 7.705, 9.728], [6.753, 6.54, 10.05], [1.057, 5.941, 12.642], [0.326, 8.301, 8.523], [7.614, 6.132, 14.152], [5.387, 7.601, 8.131], [7.51, 8.94, 7.064], [8.711, 7.556, 12.221], [4.596, 8.061, 13.602], [2.685, 3.723, 7.866], [7.8, 0.941, 7.655], [0.865, 2.778, 12.256], [9.202, 10.196, 5.509], [8.46, 3.502, 11.651], [0.176, 9.542, 5.84], [3.016, 8.054, 13.396], [9.549, 5.746, 5.761], [3.352, 1.13, 10.86], [9.638, 8.209, 9.628], [5.148, 8.707, 5.869], [6.307, 1.23, 8.302], [0.181, 9.492, 7.455], [2.849, 8.677, 10.432], [4.319, 3.039, 15.014], [9.888, 2.635, 11.448], [4.057, 7.577, 10.268], [7.29, 5.191, 9.236], [5.132, 10.328, 6.126], [8.939, 4.97, 12.133], [1.743, 5.409, 5.926], [5.978, 4.854, 8.367], [2.405, 6.495, 13.317], [0.517, 6.892, 7.732], [3.572, 2.109, 9.593], [4.121, 4.262, 16.099], [0.481, 6.482, 6.158], [0.49, 7.967, 5.373], [2.345, 2.781, 5.44], [3.814, 0.568, 5.58], [6.021, 9.162, 10.277], [1.698, 8.33, 9.358], [1.26, 4.395, 12.123], [2.765, 4.144, 6.295], [6.256, 7.944, 6.8], [7.818, 3.979, 10.175], [5.106, 5.528, 15.758], [8.501, 5.274, 8.037], [2.196, 1.792, 11.85], [6.557, 0.323, 5.463], [7.849, 10.387, 6.394], [6.132, 0.115, 11.061], [10.192, 9.683, 11.714], [1.267, 0.123, 5.268], [0.95, 2.56, 9.434], [5.297, 0.058, 7.751], [2.272, 2.344, 8.611], [1.971, 1.234, 7.481], [5.749, 4.013, 6.977], [7.004, 6.656, 6.182], [9.925, 8.177, 11.288], [9.932, 2.393, 23.994], [4.487, 3.849, 20.229], [1.578, 4.203, 20.725], [0.537, 6.059, 20.343], [9.979, 0.494, 20.207], [3.534, 4.142, 24.421], [2.092, 7.64, 22.899], [4.683, 5.89, 23.987], [7.378, 5.678, 16.221], [1.923, 0.652, 20.796], [1.702, 9.265, 18.636], [9.93, 5.892, 24.002], [5.932, 5.891, 22.402], [5.974, 0.64, 24.368], [3.082, 4.359, 18.791], [9.351, 5.653, 19.527], [8.783, 7.643, 24.429], [1.627, 5.948, 18.676], [8.786, 0.649, 24.429], [7.223, 0.7, 20.791], [8.784, 4.141, 24.424], [4.681, 9.388, 23.992], [0.728, 9.451, 20.318], [0.682, 9.386, 22.417], [7.332, 3.719, 15.936], [8.429, 7.381, 19.023], [9.336, 5.648, 16.528], [0.725, 4.144, 24.367], [4.715, 8.7, 18.847], [6.937, 5.943, 18.436], [7.049, 4.089, 20.768], [3.21, 9.389, 22.605], [6.91, 7.548, 20.627], [4.765, 0.653, 19.966], [2.984, 7.706, 18.832], [8.462, 2.394, 22.605], [0.726, 0.642, 24.367], [7.348, 7.642, 22.895], [7.247, 10.376, 12.133], [3.534, 7.64, 24.42], [9.933, 9.392, 24.004], [5.901, 5.661, 20.202], [8.461, 9.394, 22.618], [3.206, 5.891, 22.604], [8.452, 0.987, 19.008], [0.689, 2.391, 22.412], [1.969, 2.662, 18.683], [9.779, 2.644, 18.929], [0.68, 5.895, 22.415], [3.213, 2.389, 22.61], [5.975, 4.147, 24.367], [5.746, 2.323, 20.333], [3.535, 0.638, 24.423], [5.969, 9.546, 20.146], [4.594, 3.633, 17.569], [6.868, 2.2, 18.657], [9.868, 7.93, 20.362], [7.348, 0.644, 22.901], [1.96, 7.663, 20.766], [8.46, 5.894, 22.614], [5.974, 7.637, 24.363], [8.348, 9.398, 16.38], [7.345, 4.144, 22.895], [0.795, 2.261, 20.245], [4.681, 2.391, 24.0], [8.716, 0.8, 17.064], [5.935, 2.397, 22.417], [4.145, 6.106, 19.39], [0.724, 7.643, 24.377], [5.935, 9.387, 22.41], [2.096, 4.14, 22.894], [2.098, 0.64, 22.896], [3.078, 0.598, 18.248], [8.979, 0.49, 13.491], [2.759, 0.943, 14.712], [9.588, 8.25, 17.625], [6.083, 4.12, 13.814], [6.767, 8.416, 13.318], [0.356, 3.172, 16.761], [4.37, 0.208, 16.177], [2.318, 8.885, 14.587], [2.902, 7.481, 16.9], [10.385, 6.152, 13.797], [7.505, 9.522, 18.772], [7.059, 7.811, 16.363], [8.15, 4.07, 18.718], [4.716, 0.75, 11.682], [9.684, 9.127, 14.984], [2.535, 4.528, 16.527], [9.99, 0.855, 9.841], [0.397, 4.755, 9.537], [0.65, 7.409, 16.113], [4.776, 8.397, 16.001], [1.395, 1.385, 16.263], [7.224, 10.435, 15.018], [6.188, 1.798, 16.338]]}, "run_times": ["melt and quench of 2 cells with the learned potential PET-MAD, 64 runs (168 atoms): 3,001 to 10,819 s each on 4 vCPUs (AMD EPYC, Intel Xeon).", "r²SCAN relaxation, 126 runs (168 atoms): 140 to 1,086 s each on 16 vCPUs (AMD EPYC, Intel Xeon).", "HSE06 single point, 4 runs (168 atoms): 629 to 934 s each on 16 vCPUs (AMD EPYC, Intel Xeon)."]}